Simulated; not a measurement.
{"formula": "La3NbO7", "space_group": "Cmcm", "property": "band gap", "method": {"name": "HSE06, without phonons or spin–orbit coupling, but for the values that name the coupling", "program": "dft", "known_error": "In our tests on 35 oxides of early transition metals to which it gave over 4 eV, HSE06's gap was always wider than the measured one, mostly an edge of absorption, by 1.0 eV on average."}, "notes": ["Coordinates of k are in the reciprocal axes of the conventional cell.", "The remaining notes are on the crystal's structure and ground state.", "A measured crystal that otherwise matches it is reported with a distortion to a lower symmetry, which the calculated one lacks."], "structure": {"cell": {"a": 11.194, "b": 7.56, "c": 7.785}, "sites": [["La", "4a", 0, 0, 0], ["La", "8g", 0.2257, 0.3004, 0.25], ["Nb", "4b", 0, 0.5, 0], ["O", "4c", 0, 0.435, 0.25], ["O", "8g", 0.1301, 0.0254, 0.25], ["O", "16h", 0.1244, 0.3149, 0.534]], "relaxed_in": "r²SCAN", "starting_structure": "a calculated one from the Materials Project"}, "values": {"band_gap_eV": 4.35, "gap_type": "indirect", "valence_top_at": "zone-boundary point k = (1, 0, 0)", "conduction_bottom_at": "Γ", "least_direct_gap_eV": 4.46, "least_direct_gap_at": "zone-boundary point k = (1, 0, 0)", "band_gap_with_spin_orbit_eV": 4.34}, "measured": ["Measured on La3NbO7 (phase not stated): band gap 3.9 eV (powder)."], "ground_state": {"method": "r²SCAN", "program": "dft", "energy_above_hull_meV_per_atom": 0, "band_gap_eV": 3.35, "magnetic_order": "none"}, "notes_on_the_results": {"notes": ["The gap with spin–orbit coupling is HSE06's, less the 0.01 eV that the coupling takes from the gap in r²SCAN on this structure."]}, "run_times": {"this_property": ["HSE06 single point with band energies (22 atoms, 3×3×3 k-mesh, bands at 5 k-points): 3.5 min on 16 vCPUs (Intel Xeon).", "r²SCAN+SOC single point with band energies (22 atoms, 36 k-points, with a search for the band edges): 6.1 min on 16 vCPUs (AMD EPYC).", "Together these used 2.6 vCPU-hours.", "Of these, the runs added for a study of the band edges with spin–orbit coupling used 98 vCPU-minutes."]}}